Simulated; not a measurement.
{"material": "amorphous Sb₂₅Ge₇Te₆₈", "nominal_atomic_percent": {"Ge": 7.0, "Sb": 25.0, "Te": 68.0}, "how_its_cells_were_made": "A learned potential (a NEP) cooled 6 melts of about 98 atoms (starting temperature 1200 K) at 0.7 to 2.1 K/ps, under 0.3 GPa, and another, PET-MAD, annealed them. VASP, in r²SCAN+rVV10 without spin, then relaxed each glass's atoms and volume at 0 K. The melts were cooled under a load, which was chosen to bring six trial glasses near their measured densities. So fast a quench leaves more disorder than a real glass has, and the composition may really crystallise or unmix.", "cell": "Number 4 of 4. One cell's values scatter about the glass's.", "atoms_in_the_cell": {"Ge": 7, "Sb": 24, "Te": 66}, "structure": {"method": "A learned potential's quench, last relaxed in r²SCAN+rVV10 by our DFT code.", "cubic_cell_side_angstrom": 14.971, "positions_angstrom": {"Ge": [[11.73, 6.42, 1.51], [12.38, 12.6, 2.19], [5.0, 1.21, 0.94], [0.48, 1.4, 13.23], [2.27, 10.22, 2.83], [11.78, 5.8, 11.2], [8.48, 13.3, 11.74]], "Sb": [[11.57, 10.09, 9.52], [1.08, 2.3, 8.62], [8.25, 7.54, 0.41], [8.91, 4.64, 7.52], [9.72, 4.07, 3.7], [5.27, 6.99, 8.5], [7.52, 9.44, 11.69], [2.49, 9.12, 11.53], [1.05, 14.17, 1.43], [2.37, 2.51, 3.87], [6.13, 12.06, 8.65], [10.01, 11.23, 7.14], [7.43, 5.23, 11.32], [3.97, 0.74, 11.09], [8.98, 14.74, 1.65], [10.04, 10.67, 3.1], [2.06, 8.74, 6.21], [5.98, 12.5, 2.78], [14.34, 12.8, 8.07], [13.35, 10.17, 5.17], [5.49, 4.87, 2.94], [6.37, 1.21, 5.1], [6.0, 9.07, 5.51], [7.81, 1.43, 9.23]], "Te": [[3.32, 3.47, 10.67], [11.06, 14.71, 12.32], [8.26, 13.54, 4.28], [4.14, 14.8, 3.23], [2.57, 6.38, 7.81], [5.72, 6.15, 14.9], [13.36, 3.21, 5.27], [12.03, 5.95, 4.02], [2.31, 0.43, 6.87], [7.41, 9.5, 3.0], [0.85, 4.36, 5.51], [1.6, 8.0, 14.0], [13.93, 5.87, 0.25], [3.15, 3.99, 1.59], [10.23, 7.15, 8.98], [0.87, 3.9, 12.22], [3.0, 0.42, 13.75], [5.92, 11.93, 11.51], [10.05, 12.37, 0.53], [9.86, 1.48, 14.12], [3.42, 11.53, 0.87], [5.06, 0.24, 7.69], [0.41, 7.54, 10.23], [13.75, 13.24, 14.88], [7.18, 10.12, 14.45], [12.93, 4.06, 13.35], [9.32, 7.04, 12.78], [2.26, 12.69, 9.56], [12.93, 12.46, 10.45], [13.65, 4.49, 9.52], [12.37, 1.73, 0.68], [10.8, 8.92, 5.6], [0.31, 1.92, 1.44], [6.57, 14.04, 0.16], [11.19, 8.97, 0.99], [14.43, 9.91, 7.78], [4.21, 9.13, 14.64], [3.71, 8.15, 3.68], [8.9, 13.75, 9.1], [14.02, 0.99, 6.95], [6.69, 0.99, 11.96], [4.61, 3.58, 5.44], [10.02, 10.92, 11.81], [6.12, 4.21, 8.61], [12.3, 1.81, 10.69], [1.63, 11.82, 12.17], [13.17, 8.13, 11.76], [3.61, 10.38, 8.7], [1.98, 11.93, 4.83], [9.79, 3.25, 10.44], [14.9, 10.51, 14.49], [8.03, 5.93, 5.02], [7.63, 9.59, 8.19], [14.85, 9.38, 2.09], [11.84, 0.18, 3.01], [5.13, 7.09, 11.34], [12.02, 5.46, 7.43], [0.31, 0.31, 10.58], [7.21, 2.62, 2.39], [6.42, 3.74, 13.51], [12.12, 12.95, 6.18], [9.71, 4.82, 0.94], [14.8, 7.58, 4.87], [5.07, 11.71, 5.54], [14.77, 13.52, 3.89], [9.04, 1.92, 6.39]]}}, "density": {"method": "The volume that VASP's r²SCAN+rVV10 gave after the learned potential's quench.", "known_error": "It was about 4% under the measured density in 32 chalcogenide glasses and films.", "g_per_cm3": 5.86}, "thermal_conductivity": {"method": "Calculated by the harmonic theory of Allen and Feldman, in r²SCAN+rVV10 without spin, by our plane-wave PAW DFT code. That relaxed the cell's atoms again at its volume, to 0.003 eV/Å, and found its force constants by perturbation theory, at 300 eV and Γ. They were interpolated to 4×4×4 wavevectors. The long-ranged forces of the Born charges are left out in this cell, where the filled and empty levels at that k-point, which may be a defect's, lie within 0.5 eV, and the levels there are smeared by 0.05 eV. A mode's diffusivity sums its couplings to the others by the heat flux, and we gave that sum's delta function a Gaussian's standard deviation of 0.28 meV, which is four spacings of the lower half of the modes. The modes have Bose–Einstein statistics, and the structure is frozen at every temperature. Anharmonicity, the long free paths of sound waves, any electrons' heat and a film's interfaces are left out.", "known_error": "It usually reads low, and it failed its check on changes. For about 35 chalcogenide glasses and films at room temperature, it gave a median of about 0.75 of the measured value, and 0.6 to 1.15 for eight in ten. Most bulk selenides read about 0.7, as did Ge₂Sb₂Te₅, the best-measured film, while one laboratory's films and two Te-rich glasses mostly read high. It followed the changes among bulk Ge–Ga–Se glasses, but among like tellurides it did worse than assuming none. Other temperatures are unchecked, and many such glasses soften or crystallise below 600 K.", "cautions": ["Some of these results are doubtful; see the notes after them."], "at_300_k_w_per_m_k": 0.179, "along_x_y_and_z_at_300_k_w_per_m_k": [0.195, 0.168, 0.174], "by_temperature_w_per_m_k": {"100 K": 0.167, "150 K": 0.174, "200 K": 0.177, "250 K": 0.178, "300 K": 0.179, "400 K": 0.18, "500 K": 0.18, "600 K": 0.18}, "notes_on_the_results": {"cautions": ["In this cell, some interpolated modes away from Γ are imaginary, and are left out."]}}, "notes_on_the_results": {"remarks": ["1 of the 6 melts showed Bragg peaks at first, and ended amorphous only when cooled again, faster.", "2 of the 6 melts ended with crystallites or stacked layers, and are left out."]}, "run_times": ["r²SCAN+rVV10 relaxation, perturbation theory and Allen–Feldman sums in our DFT code (97 atoms): 1,268 s on 16 vCPUs (AMD EPYC)."]}